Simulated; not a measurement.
{"formula": "Y4ZrCu5", "space_group": "P4/mmm", "property": "plasma frequency and Fermi velocity", "method": {"name": "r²SCAN", "program": "The DFT code and BoltzTraP2 26.3.1", "known_error": "In our tests on 28 metals, its plasma frequencies missed the measured ones by 13% in the median and were mostly too high, most of all in the magnets Fe and FeSn, at 1.7 and 2.6 times the measured."}, "notes": ["BoltzTraP2 interpolated the bands from 275 irreducible k-points. The sums over the Fermi surface are at 300 K, without spin–orbit coupling. The plasma frequency is Drude's, unscreened. All electrons are taken to have one mean free path λ, which isn't calculated. Correlations that make electrons heavier are left out.", "These are the figures of the magnetic order that is given, and can change much with that order."], "caution": "The crystal's structure or ground state is in some doubt; see the notes after the results.", "structure": {"cell": {"a": 3.417, "c": 17.169}, "sites": [["Y", "2g", 0, 0, 0.1941], ["Y", "2g", 0, 0, 0.398], ["Zr", "1a", 0, 0, 0], ["Cu", "1d", 0.5, 0.5, 0.5], ["Cu", "2h", 0.5, 0.5, 0.0828], ["Cu", "2h", 0.5, 0.5, 0.2964]], "relaxed_in": "r²SCAN", "starting_structure": "a calculated one from the Alexandria database"}, "values": {"plasma_frequency_eV": 4.16, "rms_fermi_velocity_1e5_m_per_s": 4.51, "resistivity_times_mean_free_path_1e-16_ohm_m2": 14.1, "lowest_plasma_frequency_eV": 3.17, "highest_plasma_frequency_eV": 4.58, "resistivity_times_mean_free_path_along_best_axis_1e-16_ohm_m2": 11.8, "resistivity_times_mean_free_path_along_worst_axis_1e-16_ohm_m2": 23.4, "spin_polarisation_of_current_percent": -24}, "ground_state": {"method": "r²SCAN", "program": "dft", "energy_above_hull_meV_per_atom": 39, "magnetic_order": "ferromagnetic", "kind_of_order_is_decided_in_this_method": false}, "notes_on_the_results": {"notes": ["The plasma frequency is 4.58 eV in the ab plane and 3.17 along c, with a root mean square of 4.16.", "The resistivity times λ is 11.8 × 10⁻¹⁶ Ω m² in the ab plane and 23.4 along c, with a harmonic mean of 14.1.", "The mean plasma frequency is 2.56 eV for the majority spin and 3.28 eV for the minority spin, which add in squares. In these sums the two spins have 0.36 and 0.29 states per eV and atom, with root-mean-square velocities of 3.71 and 5.34 × 10⁵ m/s. With one relaxation time, the current's spin polarisation is 24%, in favour of the minority spin.", "The remaining notes are on the crystal's structure and ground state.", "The magnetic order is undecided, since the lowest states are too close to rank with confidence. DFT often gives a metal weak moments that the real one lacks, so this one's may not be real."]}, "run_times": {"this_property": ["r²SCAN single point with band energies, 5 runs (10 atoms, 400 k-points, spin-polarised): from 21 s (bands at 56 k-points) to 46 s (bands at 320 k-points) on 16 vCPUs (AMD EPYC), summing to 2.6 min.", "BoltzTraP2, band interpolation and Boltzmann transport, 3 runs (10 atoms, 18 bands): from 6 s (56 irreducible k-points) to 8 s (275 irreducible k-points) on 4 vCPUs (Intel Xeon), summing to 22 s.", "Together these used 44 vCPU-minutes."]}}